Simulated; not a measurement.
{"formula": "C7H8BrCuNO", "space_group": "P-1", "property": "Bader charges", "method": {"name": "r²SCAN+rVV10, with Bader's analysis of the density", "program": "our DFT code", "known_error": "In our tests on over 100 crystals, our DFT code's and VASP's mean charges of an element differed by 0.01 e in the median, and by about 0.3 e at most, in perchlorates, where our DFT code's match a calculation with all the electrons."}, "notes": ["Sites are numbered by element in the order of the structure's list, and are given only where an element's atoms differ by 0.05 e or more.", "A Bader charge is not an oxidation state: in a salt it's usually smaller, and in an alloy it also counts how the atoms share the space.", "Our own script averages the atoms' charges, and gives any maximum of the density on a bond between two like atoms of a non-metal or metalloid to those atoms.", "The remaining notes are on the crystal's structure and ground state.", "r²SCAN binds monovalent Cu in oxides too weakly against divalent Cu and the metal, by about 0.1 eV for each Cu atom in our test against measurement. So it makes Cu₂O unstable against CuO and Cu, though the real one is stable. r²SCAN binds monovalent Cu in halides too weakly against divalent Cu and the metal, by 0.3 to 0.5 eV for each Cu atom in our tests against measurement. So it makes the real CuCl, CuBr and CuI unstable, and halides with less Cu too stable.", "Without a U, the gap in r²SCAN+rVV10 of a compound with moments on an open d shell can be several times too narrow.", "r²SCAN+rVV10 can choose the wrong magnetic order, or give one to a crystal that really has none."], "structure": {"cell": {"a": 4.079, "b": 8.348, "c": 11.468, "alpha": 90.95, "beta": 90.45, "gamma": 97.96}, "sites": [["N", "2i", 0.0064, 0.1171, 0.2429], ["H", "2i", -0.0021, 0.5075, 0.1817], ["H", "2i", 0.1403, 0.6641, 0.4507], ["H", "2i", 0.1902, 0.9432, 0.1435], ["H", "2i", 0.2297, 0.3868, 0.469], ["H", "2i", 0.2619, 0.4177, -0.0012], ["H", "2i", 0.2745, 0.5611, 0.642], ["H", "2i", 0.3632, 0.1322, 0.9796], ["H", "2i", 0.4435, 0.7673, 0.6248], ["Cu", "2i", 0.0874, 0.0312, 0.628], ["C", "2i", 0.0013, 0.6977, 0.5266], ["C", "2i", 0.0449, 0.3838, 0.1687], ["C", "2i", 0.0491, 0.728, 0.7448], ["C", "2i", 0.153, 0.0692, 0.1465], ["C", "2i", 0.1927, 0.334, 0.0685], ["C", "2i", 0.2136, 0.6841, 0.6357], ["C", "2i", 0.2496, 0.1742, 0.0573], ["O", "2i", 0.0678, 0.1425, 0.4844], ["Br", "2i", 0.4034, 0.2465, 0.7339]], "relaxed_in": "r²SCAN+rVV10", "starting_structure": "a measured one from the Crystallography Open Database"}, "values": {"mean_charges_e": {"N": -1.33, "H": 0.07, "Cu": 1.04, "C": 0.21, "O": -1.12, "Br": -0.59}, "charges_of_unlike_sites_e": {"H1": 0.1, "H2": 0.05, "H3": 0.11, "H4": 0.0, "H5": 0.07, "H6": 0.05, "H7": 0.08, "H8": 0.06, "C1": 0.54, "C2": -0.02, "C3": 0.51, "C4": 0.5, "C5": -0.04, "C6": 0.0, "C7": -0.02}, "mean_basin_volumes_Å3": {"N": 12.3, "H": 6.0, "Cu": 13.3, "C": 9.7, "O": 12.8, "Br": 37.9}}, "ground_state": {"method": "r²SCAN+rVV10", "program": "our DFT code", "energy_above_hull_meV_per_atom": 221, "magnetic_order": "antiferromagnetic"}, "run_times": {"this_property": ["Our DFT code, r²SCAN+rVV10 single point with Bader charges (76 atoms, 72 k-points, spin-polarised): 2.4 min on 16 vCPUs (AMD EPYC)."]}}